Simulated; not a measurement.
{"formula": "Ba3Y2O5F2", "space_group": "I4/mmm", "property": "refractive index and optical absorption", "method": {"name": "r²SCAN by independent particles, moved to HSE06's gap, without excitons, local fields, phonons or spin–orbit coupling", "program": "dft", "known_error": "In our tests on 54 crystals with direct gaps over 1.2 eV, it missed the refractive index measured below the gap by 3% on average, while Abbe numbers were about a quarter too high, and absorption near the edge was often only half the measured."}, "notes": ["The remaining notes are on the crystal's structure and ground state.", "The gap in r²SCAN is typically 20 to 30% too narrow, by our tests."], "structure": {"cell": {"a": 4.399, "c": 22.491}, "sites": [["Ba", "2a", 0, 0, 0], ["Ba", "4e", 0, 0, 0.1765], ["Y", "4e", 0, 0, 0.4043], ["O", "2b", 0, 0, 0.5], ["O", "8g", 0, 0.5, 0.1075], ["F", "4e", 0, 0, 0.2947]], "relaxed_in": "r²SCAN", "starting_structure": "a calculated one, made by putting other elements into a structure from the Materials Project or the Crystallography Open Database and relaxing it with the learned potential PET-OMat"}, "values": {"refractive_index_at_long_wavelengths": 1.82, "electronic_permittivity": 3.32, "refractive_index_at_589_nm": 1.85, "refractive_index_at_589_nm_by_polarisation": {"across c": 1.86, "along c": 1.84}, "birefringence_at_long_wavelengths": 0.015, "birefringence_at_589_nm": 0.016, "abbe_number": 41, "onset_of_direct_absorption_at_1_per_μm_eV": 5.55, "onset_above_band_gap_eV": 0.33, "onset_of_direct_absorption_at_10_per_μm_eV": 6.36, "direct_absorption_at_589_nm_per_μm": 0, "efficiency_of_an_ideal_solar_cell_0.5_μm_thick_by_direct_absorption_percent": 0.0}, "ground_state": {"method": "r²SCAN", "program": "dft", "energy_above_hull_meV_per_atom": 21, "magnetic_order": "none"}, "notes_on_the_results": {"notes": ["Every transition is moved up by 0.96 eV, which makes the least direct gap 5.23 eV, as in HSE06. That is also its band gap, to within 0.02 eV.", "The transition across r²SCAN's least direct gap, at Γ, is weak: its Kane energy 2|p|²/m is 0.68 eV, as a mean over polarisations (1.0 across c and 0.00 along c). That is summed over the 4 transitions within about 0.03 eV of the lowest. The first transition at that point whose mean Kane energy is 1 eV or more lies 0.77 eV higher.", "Direct absorption that is under 1 per μm, but can still matter in a thick piece, begins at the least direct gap of 5.23 eV.", "Some polarisation reaches 1 per μm at 5.44 eV, and at 5.86 eV all of them do, a spread of 0.42 eV. By axis, it is first reached at 5.44 eV across c and 5.86 eV along c.", "Up to 12 eV, the mean ε₂, smoothed, has peaks of 4.9 at 7.3 eV and 3.8 at 10.0 eV.", "The onsets share the error of HSE06's gap. In our tests on crystals other than halides to which it gave 4 to 6 eV, HSE06 missed 14 measured band gaps by 0.4 eV on average, nearly always too narrow, and 28 edges of absorption by as much, either way."]}, "run_times": {"this_property": ["HSE06 single point with band energies (12 atoms, 25 k-points, bands at 4 k-points): 19 s on 16 vCPUs (AMD EPYC).", "r²SCAN single point with independent-particle optics, 2 runs (12 atoms, 100 k-points): 15 s (1 k-point for the optics, 49 empty bands) and 4.7 min (69 empty bands) on 4 vCPUs (AMD EPYC).", "Together these used 25 vCPU-minutes."]}}